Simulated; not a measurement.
{"formula": "TaF5", "space_group": "C2/m", "property": "band gap under pressure", "method": {"name": "r²SCAN+rVV10, from cells of slightly less and more volume with the shape and atoms relaxed, at 0 K", "program": "dft", "known_error": "In our tests of r²SCAN on nine mostly stiff crystals without moments, the gap's dE/d ln V was on average 1.0 eV from the measured one and its dE/dP 7 meV per GPa, though a soft crystal's error per GPa can be many times that."}, "notes": ["Its molecules, chains or layers are only weakly bound to one another, so the modulus, and any slope per GPa, is rough.", "The slopes leave out spin–orbit coupling, which can change them.", "The remaining notes are on the crystal's structure and ground state.", "In a crystal of molecules, the gap in r²SCAN+rVV10 was typically 35 to 45% narrower than by G₀W₀ in our tests."], "caution": "Some of these results are doubtful; see the notes after them.", "values": {"gap_slope_with_pressure_meV_per_GPa": -24.1, "gap_slope_with_log_volume_eV": 0.47, "least_direct_gap_slope_with_log_volume_eV": 0.79, "hydrostatic_bulk_modulus_GPa": 19.5}, "structure": {"cell": {"a": 9.354, "b": 14.147, "c": 4.857, "beta": 98.85}, "sites": [["Ta", "4g", 0, 0.2057, 0], ["Ta", "4i", 0.2628, 0, 0.7391], ["F", "4i", 0.1266, 0, 0.4163], ["F", "4i", 0.3505, 0, 0.1134], ["F", "8j", 0.1142, 0.1875, 0.3463], ["F", "8j", 0.1232, 0.0962, 0.8794], ["F", "8j", 0.1221, 0.2913, 0.8731], ["F", "8j", 0.1278, 0.4018, 0.359]], "relaxed_in": "r²SCAN+rVV10", "starting_structure": "a measured one from the Crystallography Open Database"}, "ground_state": {"method": "r²SCAN+rVV10", "program": "dft", "energy_above_hull_meV_per_atom": 0, "band_gap_eV": 6.32, "band_gap_with_spin_orbit_eV": 6.28, "magnetic_order": "none"}, "notes_on_the_results": {"notes": ["With 2% less and more volume (steps of 0.02 in ln V), and the shape and atoms relaxed, the pressure changes by +0.43 and −0.35 GPa, which is a bulk modulus of 19.5 GPa. Each 1% of volume changes a by 0.32%, b by 0.27% and c by 0.39%, and the angles too.", "The r²SCAN+rVV10 gap changes by −9 meV when squeezed and by +10 meV when stretched, so dE/d ln V is 0.47 eV and dE/dP is −24.1 meV per GPa.", "The least direct gap changes by −15 meV when squeezed and by +16 meV when stretched, so its dE/d ln V is 0.79 eV and its dE/dP is −40.5 meV per GPa.", "A slope of under 1 eV in the volume is within the method's error, so even its sign is unsure.", "The remaining notes are on the crystal's structure and ground state.", "Its volume ends 7% smaller than in the measured structure from which it began. The calculation leaves out thermal and zero-point expansion."]}, "run_times": {"this_property": ["r²SCAN+rVV10 relaxation in a fixed cell, 7 runs (24 atoms, 128 k-points): from 18 s to 52 s (both of those: 5 steps) on 16 vCPUs, summing to 3.7 min.", "r²SCAN+rVV10 single point with band energies, 3 runs (24 atoms, 36 k-points): from 14 s to 18 s (both of those: bands at 50 k-points) on 16 vCPUs (Intel Xeon), summing to 48 s.", "Together these used 71 vCPU-minutes."]}}